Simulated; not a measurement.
{"formula": "U3Pt4Ga2", "space_group": "C2/m", "property": "orbital make-up of the electronic states", "method": {"name": "r²SCAN, with Löwdin's projections of the states", "program": "our DFT code", "known_error": "In our tests on 61 crystals, our DFT code and VASP agreed within 0.05 eV on a centre and 1 point on a share nine times in ten, but another choice of orbitals often changes a share by 10 to 60% of itself, and typically moves a centre by 0.1 eV, or by 0.3 for an early metal's d and 0.7 for a metal's p."}, "notes": ["Our DFT code projects the states on free atoms' orbitals, made orthogonal by Löwdin's method, and our own script averages over energy, so counts and shares are approximate.", "A shell's centre is the mean energy of the middle 80% of its filled states, over all its element's atoms, and its marks are the means around their 10% and 90% points. Its count includes its share of the bonds, so a formally empty shell has one too.", "Energies are from the Fermi level, and states are counted down to −12 eV, or −17 for U 6d, Ga 4s and Ga 4p. A shell may have gaps between its marks, so its centre is a mean and needn't be a level. Weight in a distant band can pull a mark far out, and the centre too.", "In reality the 5f states of U are much changed by spin–orbit coupling and by correlation, which are left out, so their figures are only a rough guide.", "Densities of states are of both spins, and are converged to about 5%, except beside narrow peaks and in dips. Those at the Fermi level are averaged over about 0.1 eV, so beside a steep edge they take in its tail.", "The rest of the states lies in shells that aren't named, such as most elements' outer s, or in no orbital, as between the atoms. Most metals' empty p shells aren't projected on, so their neighbours' counts and shares take in part of that weight.", "The d shell of U is wide enough to take in part of the neighbours' states, so its weight in the filled states and at the Fermi level can be too high.", "These states are calculated without spin–orbit coupling, which would split Pt 5d.", "The remaining notes are on the crystal's structure and ground state.", "A partly filled 5f shell has several states in r²SCAN, and a calculation can end in one that is up to 0.1 eV per atom above the lowest, with another gap and another ranking of the magnetic orders. In our tests, r²SCAN's volumes for metals with moments on uranium ran from 4% too small to 7% too large.", "DFT can miss strong correlation in the 5f bands of uranium, so the real states at the Fermi level may be quite different.", "r²SCAN can give a metal moments that are too large, or that the real one lacks, and can choose the wrong order."], "caution": "The crystal's structure or ground state is in some doubt; see the notes after the results.", "structure": {"cell": {"a": 10.459, "b": 4.479, "c": 8.562, "beta": 119.26}, "sites": [["U", "2a", 0, 0, 0], ["U", "4i", 0.353, 0, 0.3201], ["Pt", "4i", 0.0718, 0, 0.3936], ["Pt", "4i", 0.2848, 0, 0.9289], ["Ga", "4i", 0.3516, 0, 0.6821]], "relaxed_in": "r²SCAN", "starting_structure": "a calculated one from the Alexandria database"}, "values": {"filled_shells": {"U 6d": {"electrons_per_atom": 2.8, "centre_eV": -3.14, "lower_mark_eV": -6.5, "upper_mark_eV": -0.5}, "U 5f": {"electrons_per_atom": 2.9, "centre_eV": -0.84, "lower_mark_eV": -3.2, "upper_mark_eV": -0.2}, "Pt 5d": {"electrons_per_atom": 8.8, "centre_eV": -3.67, "lower_mark_eV": -5.1, "upper_mark_eV": -2.2}, "Ga 4s": {"electrons_per_atom": 1.1, "centre_eV": -6.84, "lower_mark_eV": -8.5, "upper_mark_eV": -1.9}, "Ga 4p": {"electrons_per_atom": 2.0, "centre_eV": -3.12, "lower_mark_eV": -5.8, "upper_mark_eV": -0.4}}, "states_at_the_fermi_level_per_eV_per_atom": 0.67, "mean_states_per_eV_per_atom_in_ranges_from_the_fermi_level": {"−1.5 to 0 eV": 1.0, "−0.3 to 0 eV": 0.98, "0 to 0.3 eV": 0.58, "0 to 1.5 eV": 1.3}, "shares_at_the_fermi_level_percent": {"U 5f": 52, "U 6d": 21, "Ga 4p": 10, "Pt 5d": 9, "Ga 4s": 1, "the rest": 8}, "states_at_the_fermi_level_per_eV_per_atom_of_its_element": {"U 6d": 0.41, "U 5f": 1.05, "Pt 5d": 0.13, "Ga 4s": 0.019, "Ga 4p": 0.29}}, "ground_state": {"method": "r²SCAN", "program": "our DFT code", "energy_above_hull_meV_per_atom": 0, "magnetic_order": "antiferromagnetic"}, "notes_on_the_results": {"notes": ["Within 1.5 eV of the Fermi level the density of states, per eV and atom and averaged over about 0.1 eV, is highest (2.35) at the upper end of that range. Within 1.5 eV of the Fermi level it is lowest (0.37) at the lower end of that range.", "The remaining notes are on the crystal's structure and ground state.", "The ground state's moments on uranium are the spins alone, without the orbital moments that spin–orbit coupling brings. The real moments on uranium, and their order, may be quite different, and in many such metals they vanish.", "Against the structure on which the magnetic orders were first compared, the lowest one's relaxation strains the crystal by up to 1.8% and shifts atoms by up to 0.11 Å."]}, "run_times": {"this_property": ["Our DFT code, r²SCAN single point with density of states (18 atoms, 160 k-points, 960-point k-mesh for the density of states, spin-polarised): 13 min on 16 vCPUs (Intel Xeon)."]}}